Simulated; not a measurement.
{"formula": "LaY4Bi5", "space_group": "Immm", "property": "relaxed structure and formation energy", "method": {"name": "r²SCAN+rVV10", "program": "our DFT code"}, "notes": ["A learned potential took the relaxation's first steps, and DFT finished it. No distortion of lower symmetry was looked for, except any that an order of spins or orbitals brings, so the crystal may be unstable against one.", "The values with spin–orbit coupling rest on a further run, with no atom moved. All the others leave it out. In our tests on six compounds, our DFT code and VASP differed by 0.01 eV per atom on average in the coupling's effect on the formation energy.", "The hull is built from a list of measured and predicted phases of these elements, in the same method. Most of those were relaxed by a learned potential and then loosely by DFT, which in a few left the potential's cell as it was.", "In our tests the cohesive energies of 22 transition metals missed by 0.4 eV per atom on average, and a compound carries its elements' errors in proportion.", "Without spin–orbit coupling, which lowers free atoms of Tl, Pb, Bi and Po, the cohesive energy is too high.", "The states at the Fermi level are averaged over about 0.1 eV.", "A label such as Y1 counts that element's sites, in the structure's order.", "The formation energy is relative to double hcp La, hcp Y (ferromagnetic in r²SCAN+rVV10, unlike the real metal; the moments lower that metal by about 40 meV per Y atom) and rhombohedral Bi.", "Our list of phases has no other structure of this formula, so none was compared."], "structure": {"cell": {"a": 4.496, "b": 6.37, "c": 22.485}, "sites": [["La", "2a", 0, 0, 0], ["Y", "4i", 0, 0, 0.2026], ["Y", "4i", 0, 0, 0.3994], ["Bi", "2d", 0.5, 0, 0.5], ["Bi", "4j", 0.5, 0, 0.105], ["Bi", "4j", 0.5, 0, 0.3008]], "relaxed_in": "r²SCAN+rVV10", "before_relaxation": {"source": "a calculated one from the Alexandria database", "space_group": "Immm", "cell": {"a": 4.529, "b": 6.413, "c": 22.621}, "sites": [["La", "2a", 0, 0, 0], ["Y", "4i", 0, 0, 0.2026], ["Y", "4i", 0, 0, 0.3995], ["Bi", "2d", 0.5, 0, 0.5], ["Bi", "4j", 0.5, 0, 0.1047], ["Bi", "4j", 0.5, 0, 0.3009]]}}, "values": {"formation_energy_eV_per_atom": -1.162, "energy_above_hull_meV_per_atom": 12, "cohesive_energy_eV_per_atom": 4.6, "band_gap_eV": 0.0, "states_at_fermi_level_per_eV_per_atom": 0.11, "unenhanced_sommerfeld_coefficient_mJ_per_K2_per_mol_of_atoms": 0.26, "density_g_per_cm3": 7.94, "volume_Å3_per_atom": 32.2, "magnetic_order": "none", "formation_energy_with_spin_orbit_eV_per_atom": -1.145, "band_gap_with_spin_orbit_eV": 0.0, "states_at_fermi_level_with_spin_orbit_per_eV_per_atom": 0.16, "dimensions_of_bonding": 3, "is_polar": false, "nearest_neighbours_Å": {"Y–Bi": 3.14, "La–Bi": 3.18}, "neighbours": {"La": "6 Bi (2 at 3.18 and 4 at 3.26 Å) [octahedron]", "Y1": "6 Bi (2 at 3.14, 2 at 3.15 and 2 at 3.19 Å) [octahedron]", "Y2": "6 Bi (2 at 3.16 and 4 at 3.19 Å) [octahedron]", "Bi1": "2 La at 3.18 Å and 4 Y at 3.19 Å", "Bi2": "4 Y (2 at 3.14 and 2 at 3.19 Å) and 2 La at 3.26 Å", "Bi3": "6 Y (2 at 3.15, 2 at 3.16 and 2 at 3.19 Å) [octahedron]"}, "lowest_mixture_of_other_formulas": [{"formula": "YBi", "space_group": "Fm-3m", "share_of_atoms": 0.8, "formation_energy_eV_per_atom": -1.141, "structure_is_from": "the Materials Project"}, {"formula": "LaBi", "space_group": "Fm-3m", "share_of_atoms": 0.2, "formation_energy_eV_per_atom": -1.305, "structure_is_from": "the Materials Project"}], "energy_above_that_mixture_meV_per_atom": 12}, "notes_on_the_results": {"notes": ["The relaxed crystal is itself among the listed phases, one from Alexandria.", "No lower state came from starting with parallel spins.", "Its electrons could fill whole bands, but these overlap the next by at least 0.73 eV."], "on_the_method": {"known_error": "On compounds with a large volume per atom in our tests, it missed measured formation enthalpies by 0.06 eV per atom and volumes by 1.7% on average. Its competing phases and elements may have used any of our builds. Put on one zero, their energies agreed within 0.13 meV per atom in nine of ten, but about one magnetic run in fifty ended in another state."}}, "run_times": {"relaxation_and_ground_state": ["The learned potential PET-MAD, first guess at the structure, which DFT may not use (10 atoms): 14 s on 4 vCPUs (Intel Xeon).", "Our DFT code, r²SCAN+rVV10 single point, 2 runs (10 atoms): 12 s (25 k-points, spin-polarised) and 14 s (120 k-points, light settings) on 4 vCPUs (AMD EPYC).", "Our DFT code, r²SCAN+rVV10 single point, 3 runs (10 atoms): from 6 s (120 k-points, spin-polarised, light settings) to 10 s (336 k-points) on 16 vCPUs (AMD EPYC), summing to 23 s.", "Our DFT code, r²SCAN+rVV10 relaxation (10 atoms, 120 k-points, 4 steps): 9 s on 16 vCPUs (AMD EPYC).", "Our DFT code, r²SCAN+rVV10 single point with band energies (10 atoms, 200 k-points, bands at 156 k-points): 16 s on 16 vCPUs (AMD EPYC).", "Our DFT code, r²SCAN+rVV10 single point with density of states (10 atoms, 64 k-points, 512-point k-mesh for the density of states): 12 s on 16 vCPUs (AMD EPYC).", "Our DFT code, r²SCAN+rVV10+SOC single point with density of states (10 atoms, 64 k-points, 512-point k-mesh for the density of states): 29 s on 16 vCPUs (AMD EPYC).", "Together these used 26 vCPU-minutes."]}}